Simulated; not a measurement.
{"formula": "Ni2CrV3(PO4)6", "space_group": "P1", "property": "relaxed structure and formation energy", "method": {"name": "r²SCAN+U (U = 2.4 eV on Ni, 1 eV on Cr and 1 eV on V)", "program": "dft", "known_error": "On oxides and halides with a U in our tests, it missed measured formation enthalpies by 0.03 eV per atom and volumes by 1% on average. Its competing phases and elements may have used any of our builds. Put on one zero, their energies agreed within 0.13 meV per atom in nine of ten, but about one magnetic run in fifty ended in another state."}, "notes": ["A learned potential took the relaxation's first steps, and DFT finished it. No distortion of lower symmetry was looked for, except any that an order of spins or orbitals brings, so the crystal may be unstable against one.", "The hull is built from a list of measured and predicted phases of these elements, in the same method. Most of those were relaxed by a learned potential and then loosely by DFT, which in a few left the potential's cell as it was.", "The energies of the metals with a U, and of O₂, F₂ and Cl₂, each have a shift that is fitted to measured formation enthalpies.", "A label such as Ni1 counts that element's sites, in the structure's order.", "The formation energy is relative to Ni's fitted energy, Cr's fitted energy, V's fitted energy, black P (measured enthalpies usually start from red P or else from white P, which lies higher) and O₂'s fitted energy.", "Our list of phases has no other structure of this formula, so none was compared.", "The relaxed crystal is itself among the listed phases, one from the Materials Project.", "In our tests on oxides, the gap in r²SCAN with a U missed measured ones by 0.5 eV on average, and was about as often too wide as too narrow.", "r²SCAN+U can choose the wrong magnetic order, or give one to a crystal that really has none.", "With a U, an order of the d orbitals can distort a crystal far more than it really does."], "caution": "Some of these results are doubtful; see the notes after them.", "values": {"formation_energy_eV_per_atom": -2.366, "energy_above_hull_meV_per_atom": 17, "band_gap_eV": 0.3, "gap_is_direct": true, "least_direct_gap_eV": 0.3, "density_g_per_cm3": 3.5, "volume_Å3_per_atom": 11.74, "magnetic_order": "ferromagnetic", "kind_of_order_is_decided_in_this_method": false, "net_moment_μB_per_formula_unit": 11.0, "dimensions_of_bonding": 3, "is_polar": true, "nearest_neighbours_Å": {"P–O": 1.5, "V–O": 1.85, "Cr–O": 1.92, "Ni–O": 2.1}, "neighbours": {"Ni1": "6 O at 2.10 to 2.13 Å [NiO₆ octahedron, angles 75 to 105°]", "Ni2": "6 O (1 at 2.13, 2 at 2.14 and 3 at 2.15 Å)", "Cr": "6 O at 1.92 to 2.01 Å [CrO₆ octahedron, angles 80 to 97°]", "V1": "6 O at 1.92 to 2.04 Å [VO₆ octahedron, angles 80 to 98°]", "V2 and V3": "6 O at 1.85 to 1.99 Å [VO₆ octahedron, angles 79 to 98°]", "P1, P2, P3, P4, P5 and P6": "4 O at 1.50 to 1.56 Å", "O1, O16 and O20": "1 P at 1.50 Å and 1 Cr at 1.92 to 1.93 Å (P–O–Cr 153 to 154°)", "O2, O6, O7, O10, O11, O14, O15, O19 and O22": "1 P at 1.54 to 1.56 Å, 1 V at 1.98 to 2.04 Å and 1 Ni at 2.10 to 2.15 Å", "O3, O18 and O23": "1 P at 1.54 Å, 1 Cr at 2.00 to 2.01 Å and 1 Ni at 2.10 to 2.11 Å", "O4, O5, O8, O9, O12, O13, O17, O21 and O24": "1 P at 1.50 to 1.54 Å and 1 V at 1.85 to 1.96 Å (P–O–V 153 to 154°)"}, "shortest_distances_of_other_pairs_Å": {"Ni–Cr": 2.83, "Ni–V": 2.84}, "lowest_mixture_of_other_formulas": [{"formula": "Ni(VO)2(PO4)2", "space_group": "P2_1/c", "share_of_atoms": 0.417, "formation_energy_eV_per_atom": -2.372, "structure_is_from": "the Materials Project"}, {"formula": "Cr2P4O13", "space_group": "P2_1/c", "share_of_atoms": 0.264, "formation_energy_eV_per_atom": -2.445, "structure_is_from": "the Materials Project"}, {"formula": "VPO4", "space_group": "Cmcm", "share_of_atoms": 0.167, "formation_energy_eV_per_atom": -2.574, "structure_is_from": "the Materials Project"}, {"formula": "Ni2P2O7", "space_group": "P2_1/c", "share_of_atoms": 0.153, "formation_energy_eV_per_atom": -2.1, "structure_is_from": "the Materials Project"}], "energy_above_that_mixture_meV_per_atom": 17}, "structure": {"cell": {"a": 8.337, "b": 8.346, "c": 8.366, "alpha": 61.11, "beta": 61.24, "gamma": 61.25}, "sites": [["Ni", "1a", 0, 0, 0], ["Ni", "1a", 0.4992, 0.4996, 0.5007], ["Cr", "1a", 0.8599, 0.86, 0.8608], ["V", "1a", 0.142, 0.1385, 0.14], ["V", "1a", 0.3558, 0.3566, 0.3583], ["V", "1a", 0.6422, 0.6427, 0.6442], ["P", "1a", 0.0429, 0.7493, 0.4603], ["P", "1a", 0.2488, 0.5432, 0.9567], ["P", "1a", 0.4584, 0.0423, 0.749], ["P", "1a", 0.544, 0.9554, 0.2498], ["P", "1a", 0.749, 0.4586, 0.044], ["P", "1a", 0.9552, 0.2496, 0.5451], ["O", "1a", 0.0077, 0.8123, 0.6178], ["O", "1a", 0.0522, 0.9086, 0.261], ["O", "1a", 0.0907, 0.7424, 0.9456], ["O", "1a", 0.1168, 0.3206, 0.5005], ["O", "1a", 0.185, 0.3849, 0.9916], ["O", "1a", 0.2432, 0.5872, 0.4393], ["O", "1a", 0.2595, 0.051, 0.9061], ["O", "1a", 0.3197, 0.4973, 0.1174], ["O", "1a", 0.3868, 0.9919, 0.1836], ["O", "1a", 0.4123, 0.5609, 0.7577], ["O", "1a", 0.4393, 0.2426, 0.5862], ["O", "1a", 0.4978, 0.1163, 0.3205], ["O", "1a", 0.5042, 0.8827, 0.6755], ["O", "1a", 0.5604, 0.7562, 0.4135], ["O", "1a", 0.5861, 0.4383, 0.2436], ["O", "1a", 0.6165, 0.0065, 0.8123], ["O", "1a", 0.6763, 0.5041, 0.8843], ["O", "1a", 0.7427, 0.945, 0.0914], ["O", "1a", 0.7555, 0.4131, 0.5641], ["O", "1a", 0.8121, 0.6165, 0.0091], ["O", "1a", 0.8835, 0.6764, 0.5044], ["O", "1a", 0.9079, 0.2596, 0.053], ["O", "1a", 0.9445, 0.0913, 0.7442], ["O", "1a", 0.9925, 0.1873, 0.3868]], "relaxed_in": "r²SCAN+U (U = 2.4 eV on Ni, 1 eV on Cr and 1 eV on V)", "before_relaxation": {"source": "a calculated one from the Materials Project", "space_group": "R3", "cell": {"a": 8.598, "c": 20.577}, "sites": [["Ni", "3a", 0, 0, 0], ["Ni", "3a", 0, 0, 0.4995], ["Cr", "3a", 0, 0, 0.6405], ["V", "3a", 0, 0, 0.142], ["V", "3a", 0, 0, 0.3572], ["V", "3a", 0, 0, 0.8576], ["P", "9b", 0.0001, 0.2933, 0.25], ["P", "9b", 0.0403, 0.6667, 0.4154], ["O", "9b", 0.0048, 0.8047, 0.8104], ["O", "9b", 0.0064, 0.194, 0.3113], ["O", "9b", 0.0168, 0.8366, 0.4221], ["O", "9b", 0.0186, 0.1855, 0.9263], ["O", "9b", 0.136, 0.6689, 0.3534], ["O", "9b", 0.1464, 0.4713, 0.8549], ["O", "9b", 0.1681, 0.6799, 0.7431], ["O", "9b", 0.169, 0.4809, 0.2402]]}}, "notes_on_the_results": {"notes": ["The crystal's structure is within 0.1 Å of space group R3.", "The crystal's relaxation began in space group R3 with 36 atoms in the primitive cell, and didn't keep that symmetry.", "Through its 6 O, Ni1 shares faces with 1 Cr and 1 V, and corners with 6 P. Through its 6 O, Ni2 shares faces with 2 V, and corners with 6 P. Through its 6 O, Cr shares a face with 1 Ni, and corners with 6 P. Through its 6 O, each V shares a face with 1 Ni, and corners with 6 P. Through its 4 O, each P shares corners with 2 Ni, 1 Cr and 3 V.", "The magnetic order is undecided, since the lowest states are too close to rank with confidence.", "Occupations of the d shells' natural orbitals, out of 1 for each spin, with U = 1 eV on Cr and 2.4 eV on Ni and 1 eV on V: Ni2, majority 1.00 × 5 and minority 1.00 × 2, 0.99, 0.11, 0.10; Ni1, majority 1.00 × 5 and minority 1.00 × 2, 0.99, 0.11 × 2; Cr, majority 0.98, 0.97 × 2, 0.27 × 2 and minority 0.22 × 2, 0.09 × 2, 0.08; V2, majority 0.99, 0.33, 0.30, 0.27, 0.23 and minority 0.27, 0.26, 0.17, 0.16, 0.10. Other sites are left out.", "The electrons with a U may settle in several states, and this is the lowest that a search found in this cell. The orbitals with a U have less symmetry than the starting structure, and the atoms were free to follow.", "The band gap is direct, at the zone-boundary point k = (0.5, 0, 0.5). Both edges of the gap belong to the majority spin. Here k is in the reciprocal axes of the conventional cell."]}, "run_times": {"relaxation_and_ground_state": ["The learned potential PET-OMat, first guess at the structure, which DFT may not use (36 atoms): 14 s on 4 vCPUs (AMD EPYC).", "r²SCAN+U single point, 3 runs (36 atoms, 3×3×3 k-mesh, spin-polarised): 33 s to 5.0 min each on 16 vCPUs (AMD EPYC), summing to 7.5 min.", "r²SCAN+U search for the lowest filling of the orbitals, 3 runs (36 atoms, spin-polarised, light settings): from 67 s (8 k-points) to 33 min (9 k-points) on 4 vCPUs (AMD EPYC), summing to 43 min.", "r²SCAN+U single point, 62 runs: from 34 s (36 atoms, 3×3×3 k-mesh, spin-polarised, light settings) to 5.2 min (72 atoms, 60 k-points, spin-polarised) on 16 vCPUs (AMD EPYC), summing to 78 min.", "r²SCAN+U relaxation, 14 runs (spin-polarised): from 2.8 min (36 atoms, 120 k-points, 2 steps) to 9.6 min (36 atoms, 98 k-points, 15 steps) on 16 vCPUs (AMD EPYC), summing to 65 min.", "r²SCAN+U single point with band energies, 2 runs (36 atoms, 120 k-points, spin-polarised): 2.8 min (bands at 46 k-points) and 4.9 min (bands at 231 k-points) on 16 vCPUs (AMD EPYC).", "Together these used 45 vCPU-hours."]}}